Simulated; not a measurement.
{"formula": "Ba3HfF10", "space_group": "Cmcm", "property": "point defect", "of": {"defect": "Ta on Hf's site"}, "method": {"name": "HSE06 supercell at one k-point, with the atoms held where r²SCAN left them after a search in PBEsol, and corrected for its size", "program": "VASP 6.6.1, with our DFT code for the band gap and the permittivities, and pydefect 0.10.1 for the correction"}, "notes": ["Charges from +1 to −1 were calculated, in a supercell of 56 atoms whose images lie 10.6 Å apart. There, at one mean-value k-point, away from Γ, VASP relaxed eleven defect structures with PBEsol, and then, with r²SCAN, the best at each charge that the defect held. A relaxation stops, often at its first step in the second functional, once it is predicted to gain under 4 meV more in the first or 8 meV in the second, and that gain is counted. One that runs out of steps may have up to 50 meV left. The size correction (after Kumagai and Oba) uses a static permittivity of 8.1 to 13.9 by axis.", "Where Ta has a partly filled d or f shell, its levels are less sure, since its structures and spins come from semilocal functionals, and a hybrid too can misplace such a shell.", "Each charge's spin was chosen at a k-point that splits degenerate levels, and in PBEsol unless another came close there, so a higher one may be the true one. Only the nearest neighbours are listed, so longer bonds may be left out.", "Spin–orbit coupling is left out, though it is strong in the 5d shell of Ta, so any level or spin that involves that shell is less sure.", "The remaining notes are on the crystal's structure and ground state.", "The gap of a halide in r²SCAN is typically 25 to 35% too narrow, by our tests."], "caution": "Some of these results are doubtful; see the notes after them.", "structure": {"cell": {"a": 10.964, "b": 13.302, "c": 6.084}, "sites": [["Ba", "4c", 0, 0.1117, 0.25], ["Ba", "8g", 0.2133, 0.3884, 0.25], ["Hf", "4c", 0, 0.68, 0.25], ["F", "8e", 0.1387, 0, 0], ["F", "8f", 0, 0.3976, 0.0394], ["F", "8g", 0.1621, 0.5961, 0.25], ["F", "16h", 0.1165, 0.2315, 0.5412]], "relaxed_in": "r²SCAN", "starting_structure": "a guess, made by putting other elements into another crystal's structure, and relaxing or resizing it with learned potentials"}, "values": {"host_band_gap_eV": 8.95, "stable_charges": [1, 0, -1], "transition_levels": [{"charges": "+1/0", "above_valence_band_eV": 5.94, "below_conduction_band_eV": 3.01}, {"charges": "0/-1", "above_valence_band_eV": 8.53, "below_conduction_band_eV": 0.43}]}, "ground_state": {"method": "r²SCAN", "program": "our DFT code", "energy_above_hull_meV_per_atom": 4, "magnetic_order": "none"}, "notes_on_the_results": {"notes": ["VASP then ran HSE06 on three of the defect's structures and on the perfect cell, with the atoms held. Those are the states that were stable in r²SCAN or might become so, with any other spin that lay lowest in PBEsol but that neither of the two could hold, and the hybrid hasn't tested any other charge. The valence-band top is the perfect cell's highest level, moved by r²SCAN's step from its k-point to the true top, and the gap of 9.0 eV is HSE06's by our DFT code. These values leave out spin–orbit coupling, which hardly changes the ground state's gap.", "As the Fermi level rises through the gap, the defect's charge goes from +1 to 0, then −1. (+1/0) lies 5.94 eV above the valence-band top and 3.01 eV below the conduction-band bottom. (0/−1) lies 8.53 eV above the valence-band top and 0.43 eV below the conduction-band bottom.", "Counting from the valence-band top, the study from r²SCAN's energies, in the same gap, has (+1/0) at 5.98 eV; (0/−1) at 8.40 eV.", "At a charge of +1, it has 8 F at 1.97 to 2.05 Å, where Hf had 8 F at 2.04 to 2.15 Å. At a charge of 0, with one unpaired electron and 94% of the atoms' spin on one Ta, it has 8 F at 2.02 to 2.13 Å, where Hf had 8 F at 2.04 to 2.15 Å. At a charge of −1, it has 8 F at 2.06 to 2.20 Å, where Hf had 8 F at 2.04 to 2.15 Å.", "In the study in r²SCAN, the last electron at a charge of −1 is bound hardly more deeply, if at all, than one that traps itself in the perfect crystal, which gains 1.39 eV with its self-interaction avoided. So it may belong or pass to the host, and that charge may not be stable. HSE06 often makes so wide a gap too narrow, by a few tenths of an eV or, in the widest, by over 2 eV, so levels may lie further from one edge or both than is given, and one just inside the true gap may be missed."], "on_the_method": {"known_error": "Twenty donors' levels were 0.13 eV from measured ones on average, but the eight deeper than 0.1 eV were 0.3 off and the worst 1.2."}}, "run_times": {"this_property": ["Our DFT code, r²SCAN single point (28 atoms, 24 k-points): 13 s on 4 vCPUs (AMD EPYC).", "Our DFT code, HSE06 single point with band energies (28 atoms, 3×3×3 k-mesh, bands at 1 k-point): 2.8 min on 16 vCPUs (AMD EPYC).", "Our DFT code, r²SCAN single point with band energies (28 atoms, 54 k-points, bands at 4 k-points): 26 s on 4 vCPUs (AMD EPYC).", "Our DFT code, r²SCAN DFPT Γ-point phonons, permittivity and Born charges with their ground state (28 atoms, 24 k-points, further k-points of its own for the field's response): 64 s on 16 vCPUs (AMD EPYC).", "pydefect, finite-size charge corrections, 12 runs: 2 to 3 s each on 4 vCPUs (AMD EPYC), summing to 25 s.", "Its runs, timed or not, include those on the perfect crystal, and the semilocal search for the defect's structures."]}}